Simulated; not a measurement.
{"formula": "KAuO", "space_group": "I4/mmm", "property": "spin–orbit splittings at the band edges", "method": {"name": "r²SCAN with spin–orbit coupling", "program": "dft", "known_error": "In our tests on 11 semiconductors with no atom heavier than tellurium, r²SCAN's split-off energies were typically 5% under the measured ones (in Carrier and Wei, arXiv:cond-mat/0403409), while its gaps are usually too narrow, and its spin splittings have had only one test against measurement (Sakano et al., arXiv:1205.3005)."}, "notes": ["The bands, and so the gap, were made self-consistent with spin–orbit coupling, with no atom moved.", "The crystal has an inversion, which with time reversal keeps every level twofold, so no band's spins are split.", "Coordinates of k are in the reciprocal axes of the conventional cell.", "The remaining notes are on the crystal's structure and ground state.", "In our tests on compounds of Rh, Ir, Pd, Pt or Au with oxygen or a halogen, the gap in r²SCAN was typically 30 to 50% narrower than HSE06's, which may itself be too wide."], "values": {"r²SCAN_gap_without_the_coupling_eV": 1.83, "r²SCAN_gap_with_the_coupling_eV": 1.76, "valence_top_at": "zone-boundary point k = (1, 0, 0)", "conduction_bottom_at": "near k = (0, 0, 0.47)", "valence_spin_splitting_meV": 0, "valence_spin_splitting_coefficient_α_eV_Å": 0, "conduction_spin_splitting_meV": 0, "conduction_spin_splitting_coefficient_α_eV_Å": 0}, "structure": {"cell": {"a": 9.723, "c": 5.499}, "sites": [["K", "8i", 0.3121, 0, 0], ["Au", "8h", 0.3468, 0.3468, 0], ["O", "8j", 0.2047, 0.5, 0]], "relaxed_in": "r²SCAN", "starting_structure": "a calculated one, made by putting other elements into a structure from the Materials Project or the Crystallography Open Database and relaxing it with the learned potential PET-OMat"}, "ground_state": {"method": "r²SCAN", "program": "dft", "energy_above_hull_meV_per_atom": 0, "magnetic_order": "none"}, "notes_on_the_results": {"notes": ["Without the coupling, neither edge is a threefold level that lies clear of the other bands, so no split-off energy is given."]}, "run_times": {"this_property": ["r²SCAN+SOC single point with band energies (12 atoms, 45 k-points, with a search for the band edges over many further k-points): 10 s on 16 vCPUs (AMD EPYC)."]}}